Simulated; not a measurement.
{"formula": "Ba8As5Br", "space_group": "I-4", "property": "relaxed structure and formation energy", "method": {"name": "r²SCAN+rVV10", "program": "dft"}, "notes": ["A learned potential took the relaxation's first steps, and DFT finished it. No distortion of lower symmetry was looked for, except any that an order of spins or orbitals brings, so the crystal may be unstable against one.", "The hull is built from a list of measured and predicted phases of these elements, in the same method. Most of those were relaxed by a learned potential and then loosely by DFT, which in a few left the potential's cell as it was.", "A label such as Ba1 counts that element's sites, in the structure's order.", "The formation energy is relative to bcc Ba, grey As and solid Br₂.", "Our list of phases has no other structure of this formula, so none was compared.", "The gap in r²SCAN+rVV10 is typically 20 to 30% too narrow, by our tests."], "structure": {"cell": {"a": 9.96, "c": 9.918}, "sites": [["Ba", "8g", 0.0679, 0.3122, 0.9346], ["Ba", "8g", 0.0768, 0.1695, 0.3076], ["As", "2a", 0, 0, 0], ["As", "8g", 0.1305, 0.2461, 0.6229], ["Br", "2c", 0, 0.5, 0.25]], "relaxed_in": "r²SCAN+rVV10", "before_relaxation": {"source": "a calculated one, made by putting other elements into a structure from the Materials Project or the Crystallography Open Database and relaxing it with the learned potential PET-OMat", "space_group": "I-4", "cell": {"a": 10.137, "c": 10.102}, "sites": [["Ba", "8g", 0.0634, 0.3076, 0.93], ["Ba", "8g", 0.0739, 0.1731, 0.3119], ["As", "2a", 0, 0, 0], ["As", "8g", 0.1321, 0.2443, 0.6232], ["Br", "2c", 0, 0.5, 0.25]]}}, "values": {"formation_energy_eV_per_atom": -1.543, "energy_above_hull_meV_per_atom": 0, "cohesive_energy_eV_per_atom": 4.01, "band_gap_eV": 1.34, "gap_is_direct": true, "least_direct_gap_eV": 1.34, "density_g_per_cm3": 5.24, "volume_Å3_per_atom": 35.14, "magnetic_order": "none", "dimensions_of_bonding": 3, "is_polar": false, "nearest_neighbours_Å": {"Ba–As": 3.22, "Ba–Br": 3.43}, "neighbours": {"Ba1": "5 As at 3.22 to 3.72 Å and 1 Br at 3.71 Å [BaAs₅Br octahedron, uneven bonds, angles 78 to 108°]", "Ba2": "5 As at 3.26 to 3.57 Å and 1 Br at 3.43 Å [BaAs₅Br octahedron, angles 81 to 109°]", "As1": "8 Ba (4 at 3.25 and 4 at 3.57 Å)", "As2": "8 Ba at 3.22 to 3.72 Å", "Br": "8 Ba (4 at 3.43 and 4 at 3.71 Å)"}, "shortest_distances_of_other_pairs_Å": {"Ba–Ba": 3.71}, "lowest_mixture_of_other_formulas": [{"formula": "Ba3As2", "space_group": "I-42d", "share_of_atoms": 0.714, "formation_energy_eV_per_atom": -1.353, "structure_is_by_analogy": true}, {"formula": "Ba2AsBr", "space_group": "R-3m", "share_of_atoms": 0.286, "formation_energy_eV_per_atom": -1.892, "structure_is_from": "OQMD"}], "energy_above_that_mixture_meV_per_atom": -36}, "notes_on_the_results": {"notes": ["Through its 5 As and 1 Br, each Ba shares faces with 5 Ba, edges with 6 Ba, and corners with 15 Ba (Ba–As/Br–Ba 128 to 163°).", "The relaxed crystal is itself among the listed phases, one built by analogy with a form of Ba₈P₅Br.", "No moments survive from a start with parallel spins.", "The band gap is direct, at Γ."], "on_the_method": {"known_error": "On compounds with a large volume per atom in our tests, it missed measured formation enthalpies by 0.06 eV per atom and volumes by 1.7% on average. Its competing phases and elements may have used any of our builds. Put on one zero, their energies agreed within 0.13 meV per atom in nine of ten, but about one magnetic run in fifty ended in another state."}}, "run_times": {"relaxation_and_ground_state": ["The learned potential PET-MAD, first guess at the structure, which DFT may not use (14 atoms): 11 s on 4 vCPUs (AMD EPYC).", "r²SCAN+rVV10 single point (14 atoms, 3×3×3 k-mesh, spin-polarised): 23 s on 4 vCPUs (Intel Xeon).", "r²SCAN+rVV10 relaxation, 2 runs (14 atoms): 15 s (3×3×3 k-mesh, 6 steps) and 16 s (96 k-points, 2 steps) on 16 vCPUs.", "r²SCAN+rVV10 single point with band energies (14 atoms, 3×3×3 k-mesh, bands at 34 k-points): 13 s on 16 vCPUs (Intel Xeon).", "r²SCAN+rVV10 single point with band energies (14 atoms, 3×3×3 k-mesh, bands at 3 k-points): 14 s on 4 vCPUs (AMD EPYC).", "Together these used 15 vCPU-minutes."]}}